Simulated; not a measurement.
{"formula": "CrSb2", "space_group": "C2/c", "property": "band gap", "method": {"name": "HSE06, without phonons or spin–orbit coupling", "program": "dft", "known_error": "In our tests HSE06 closed several narrow gaps, of up to 0.3 eV, and an optical one of 0.75 eV. A zero can also be false where the real crystal has a lower symmetry."}, "notes": ["The run keeps the crystal's symmetry, so it could miss a gap that needs orbitals or charges to order.", "The remaining notes are on the crystal's structure and ground state.", "r²SCAN puts the magnetic metals Cr, Fe and Co too low in energy beside many of their compounds, so one that has been made can seem unstable, most of all where that element is among its competing phases.", "r²SCAN can give a metal moments that are too large, or that the real one lacks, and can choose the wrong order.", "r²SCAN's large moments on Cr made several metals' volumes over 5% too large in our tests."], "caution": "The crystal's structure or ground state is in some doubt; see the notes after the results.", "structure": {"cell": {"a": 7.74, "b": 6.069, "c": 7.302, "beta": 116.92}, "sites": [["Cr", "4e", 0, 0.0362, 0.25], ["Sb", "8f", 0.1218, 0.3144, 0.5983]], "relaxed_in": "r²SCAN", "starting_structure": "a calculated one from the Materials Project"}, "values": {"band_gap_eV": 0.0}, "measured": ["Measured on CrSb2 (Pnnm): band gap 0.1 eV (single crystal, activated resistivity).", "Measured on CrSb2 (Pnnm): band gap 0.14 eV (200 to 260 K, thermal gap, resistivity versus temperature)."], "ground_state": {"method": "r²SCAN", "program": "dft", "energy_above_hull_meV_per_atom": 163, "band_gap_eV": 0.0, "band_gap_with_spin_orbit_eV": 0.0, "magnetic_order": "ferromagnetic", "kind_of_order_is_decided_in_this_method": false}, "notes_on_the_results": {"notes": ["Neither spin has a gap at the Fermi level in HSE06.", "The remaining notes are on the crystal's structure and ground state.", "The crystal's relaxation began in space group I4/mcm with 6 atoms in the primitive cell, and didn't keep that symmetry.", "Another structure of this formula, a measured one (COD 9012573) in space group Pnnm, lies 147 meV per atom below the crystal."]}, "run_times": {"this_property": ["HSE06 single point with band energies (6 atoms, 120 k-points, bands at 7 k-points, spin-polarised): 3.2 min on 16 vCPUs (AMD EPYC).", "HSE06 single point (6 atoms, 120 k-points, spin-polarised): 2.3 min on 16 vCPUs (AMD EPYC).", "Together these used 88 vCPU-minutes."]}}